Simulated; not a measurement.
{"material": "rutile TiO₂ with 1 Mg for Ti and 1 W for Ti in 16 formula units, in the lowest arrangement found, stress-free", "wanted": "its permittivity, soft modes and gap, as a capacitor's dielectric", "series": ["rutile TiO₂ with 1 Mg for Ti in 16 formula units, made neutral, in the lowest arrangement found, stress-free: what makes it neutral changes", "rutile TiO₂ with n times 1 Mg for Ti and 1 W for Ti, in the lowest arrangement found, stress-free: the share changes", "rutile TiO₂ with 1 M for Ti and 1 W for Ti in 16 formula units, in the lowest arrangement found, stress-free: M changes"], "method": "Plane-wave PAW DFT in VASP 6.6.1 (a patched build, r10), at 0 K and without spin, in a neutral periodic cell, Ti₁₄MgWO₃₂. It has a cutoff of 600 eV, mostly the GW potentials, a correction for Pulay stress, and 8 k-points, moved a quarter of a step off Γ. The learned potential PET-MAD relaxed all 6 distinct arrangements of the added and missing atoms. It then searched for distortions from 190 shaken starts, and PBEsol relaxed its lowest 3 minima and went on from the lowest. The arrangements had two searches, of which the second and longer favoured symmetric ones, and replaced the first only if PBEsol put it 3 meV per formula unit lower. Each functional relaxed the atoms and the lattice itself, and went on downhill wherever a vibration at Γ was unstable, alone or with a strain, whose stiffness was taken from the learned potential. So only distortions with this cell's period were tried. Force constants are by central differences: along all 141 directions in PBEsol, and along the soft and polar ones (20 in r²SCAN+rVV10 and 23 in the LDA) in the others, with PBEsol's between the rest. Optical permittivities and Born charges are by perturbation theory, which VASP doesn't have for meta-GGAs. So each permittivity that is labelled r²SCAN+rVV10 has that functional's structure and forces, but PBEsol's optical part and Born charges on that structure. For fields of 1 MV/cm, the atoms are relaxed at fixed strain under the field's forces on their zero-field Born charges, with the symmetry that the field leaves. Gaps are on a finer mesh through Γ. A hybrid's is for the r²SCAN+rVV10 structure, as PBEsol's gap there plus the hybrid's change from it on a coarse mesh. The dielectric-dependent hybrid is PBE0 with its share of exact exchange set to 1 over PBEsol's mean optical permittivity there.", "definitions": "Permittivities are relative and at fixed strain, for one domain with classical ions at 0 K, and have no part from moving walls, hopping defects or carriers. a, b and c are the conventional axes of the ideal rutile structure, as this cell deforms them. Where it shears them, values along a, b and c are along the three perpendicular directions that lie nearest to them. A mean is a third of the trace. A numerical range is for every force constant being 0.1 eV/Å² stiffer or softer, and a permittivity is given as over a value where a direction that carries a dipole is too flat to resolve. The permittivity between two fields is the change in electric displacement over the change in field, each applied to the relaxed cell. An axis's soft mode is the lowest transverse vibration that gives at least a tenth of the ions' permittivity along it, or else the one that gives most. Where several give about a tenth, a slight change in the forces can change which that is. A negative frequency is an imaginary one. A polar distortion is one that allows a polarisation which the ions on their ideal sites wouldn't, and may be only a dopant's off-centring. Shifts are from the nearest ideal sites, less the anions' mean shift. Their polarisation has no part from the electrons, and includes that of the atoms that move around a dopant or vacancy, which isn't ferroelectricity. Space groups hold within 0.012 Å, and coordinations are Hoppe's effective ones. A cell's framework is the bonds of the cations on Ti's sites, up to 1.3 times each one's mean length. The cell counts as its phase while it keeps most of the ideal framework's bonds, gains few others, and keeps roughly its shape, so it may be tilted, distorted, or rebuilt around a dopant.", "known_errors": ["Against measurements, where the first method is judged by marks that were set beforehand. In these checks alone, a cell with any polar distortion counts as having a 1/ε of 0, since none of the measured crystals is ferroelectric.", "1/ε of rutile, anatase, SnO₂ and GeO₂ at room temperature, in r²SCAN+rVV10, PBEsol and the LDA: 7 values are off by a mean 27%, 31% and 21%, or with signs −23%, −31% and −19% (mark 20%). That misses.", "1/ε of rutile, titanates and BaZrO₃ under 50 K, in r²SCAN+rVV10, PBEsol and the LDA: 6 values are off by a mean 32%, 49% and 31%, or with signs −27%, −49% and −2.7% (mark 20%). That misses.", "1/ε between undoped oxides or their axes, in r²SCAN+rVV10, PBEsol and the LDA: 20 changes are off by 23%, 24% and 26% of their mean size (mark 50%); the sign is right in 20, 20 and 20 of 20 (mark 80%). That passes. Scored again afterwards, with each polar cell's own permittivity: 20 changes are off by 24%, 26% and 26% of their mean size; the sign is right in 20, 19 and 20 of 20.", "1/ε with doping or alloying, in rutile, perovskites and MgO, where Al in rutile has only a sign, in r²SCAN+rVV10, PBEsol and the LDA: 7 changes are off by 132%, 122% and 136% of their mean size (mark 50%); the sign is right in 8, 5 and 7 of 10 (mark 80%). That misses. Scored again afterwards, with each polar cell's own permittivity: 7 changes are off by 62%, 72% and 63% of their mean size; the sign is right in 8, 6 and 7 of 10.", "SrTiO₃'s permittivity between ±1 MV/cm at room temperature, from a fit that is probably extrapolated, and which of two directions in rutile a field lowers more, in r²SCAN+rVV10, PBEsol and the LDA: 1 value is off by 39%, 54% and 17%, or with signs 39%, 54% and 17% (mark 30%); the sign is right in 1, 1 and 1 of 1 (mark 100%). That misses.", "Undoped oxides' soft modes at room temperature, in r²SCAN+rVV10, PBEsol and the LDA: 11 values are off by a mean 17%, 27% and 15%, or with signs −14%, −27% and −9% (mark 15%). That misses.", "Undoped oxides' lattice constants at room temperature, in r²SCAN+rVV10, PBEsol and the LDA: 12 values are off by a mean 0.2%, 0.3% and 1.2%, or with signs −0.2%, −0.3% and −1.2% (mark 0.5%). That passes.", "Undoped oxides' optical permittivity, which for the first method is PBEsol's on its structure, in r²SCAN+rVV10, PBEsol and the LDA: 7 values are off by a mean 15%, 16% and 15%, or with signs 15%, 16% and 15% (mark 10%). That misses.", "Undoped oxides' gaps, mostly optical ones, in HSE06, the dielectric-dependent hybrid, r²SCAN+rVV10, PBEsol and the LDA: 18 values are off by a mean 8%, 6%, 29%, 42% and 40%, or with signs −2.6%, 3.0%, −29%, −42% and −40% (mark 10%); 11 changes are off by 38%, 20%, 38%, 48% and 43% of their mean size (mark 50%); the sign is right in 10, 11, 10, 9 and 10 of 11 (mark 80%). That passes.", "Undoped rutile TiO₂ is much too soft here. Its permittivity in r²SCAN+rVV10 is about 270 along a and 440 along c, against a measured 90 and 167 at room temperature, and 115 and 251 at 4 K (Samara and Peercy). So it probably turns polar too readily with strain or dopants. In PBEsol even the stress-free crystal distorts, by its vibration at (½, ½, ¼), which the real one doesn't.", "A ferroelectric cell's permittivity is that of one frozen domain. So a dopant or strain that makes it more polar can lower it here, and yet raise it at room temperature, by bringing the Curie point nearer. No such permittivity has a check against measurements.", "A finer k-mesh moved a soft mode's force constant by up to 0.1 eV/Å² in rutile, anatase and SrTiO₃, which is about 3% of a permittivity of 100, and 30% of one of 1,000. Equivalent axes can differ by as much. Four cases were repeated whole on finer meshes, which moved their gaps by under 1%.", "In the first 63 repeats in Quantum ESPRESSO, with other potentials, PBEsol's 1/ε differed by a median 3%. Soft crystals differed more: KTaO₃'s permittivity was about 330 here and 2,500 there, and BaO's 109 and 75.", "A doped cell is one arrangement, and not an average over them. So the arrangement, and the cell's shape, can decide the sign of a change, and of a trend with the share.", "The learned potential slightly favours polar forms. Of the first 135 cells that were searched again from another seed, two ended lower, by 1 and 4 meV per formula unit. "], "doubts": ["Some of these results are doubtful; see the notes after them."], "static_permittivity_along_a_b_c": {"r²SCAN+rVV10": [270, 270, 319], "LDA": [180, 180, 251]}, "mean_static_permittivity": {"r²SCAN+rVV10": 287, "LDA": 204}, "principal_static_permittivities": {"r²SCAN+rVV10": [263, 278, 319], "LDA": [177, 182, 251]}, "optical_permittivity_along_a_b_c": {"LDA": [7.1, 7.1, 8.27]}, "soft_mode_along_a_b_c_per_cm": {"r²SCAN+rVV10": [54, 54, 63], "LDA": [66, 66, 74]}, "its_share_of_the_ions'_permittivity": {"r²SCAN+rVV10": [0.18, 0.18, 0.38], "LDA": [0.11, 0.11, 0.31]}, "gap_eV": {"r²SCAN+rVV10": 2.28, "LDA": 1.91, "HSE06": 3.46, "dielectric-dependent hybrid": 3.13}, "dielectric-dependent_hybrid's_share_of_exact_exchange": 0.134, "space_group": {"r²SCAN+rVV10": "Fmm2, whose arrangement is itself polar", "PBEsol": "Fmm2, whose arrangement is itself polar", "LDA": "Fmm2, barely polar"}, "a_b_c_A": {"r²SCAN+rVV10": [4.597, 4.597, 2.958], "LDA": [4.565, 4.565, 2.927]}, "angles_deg": {"r²SCAN+rVV10": [90.0, 90.0, 90.2], "LDA": [90.0, 90.0, 90.2]}, "volume_per_formula_unit_A3": {"r²SCAN+rVV10": 31.25, "LDA": 30.5}, "mean_polar_shift_of_Ti_along_a_b_c_A": {"r²SCAN+rVV10": [0.0, 0.0, 0.002], "LDA": [0.0, 0.0, -0.002]}, "polarisation_of_the_ions'_shifts_by_formal_charges_uC_per_cm2": {"r²SCAN+rVV10": 1.0, "LDA": 0.0}, "what_explains_them_in_r²SCAN+rVV10": {"by_element": {"Ti": {"mean_bond_A": 1.952, "shortest_bond_A": 1.848, "coordination": 5.9, "largest_shift_A": 0.11}, "W": {"mean_bond_A": 1.91, "shortest_bond_A": 1.854, "coordination": 5.9, "largest_shift_A": 0.03}, "Mg": {"mean_bond_A": 2.042, "shortest_bond_A": 2.027, "coordination": 6.0, "largest_shift_A": 0.01}, "O": {"largest_shift_A": 0.13}}, "framework's_bonds": {"ideal": 96, "lost": 0, "new": 0}, "valence_edge": {"over_the_mean_potential_at_the_oxygen_cores_eV": 122.77, "elements'_shares": {"O": 0.97}}, "conduction_edge": {"over_the_mean_potential_at_the_oxygen_cores_eV": 125.05, "elements'_shares": {"Ti": 0.95, "O": 0.05}}}, "changes": {"from": "rutile TiO₂, stress-free", "1000 over the mean static permittivity": {"r²SCAN+rVV10": 0.4, "LDA": 0.8, "methods_agree_on_the_sign": "no"}, "the permittivity between fields of ±1 MV/cm along the most polarisable axis": {"r²SCAN+rVV10": -84.0, "LDA": -73.0, "methods_agree_on_the_sign": "yes"}, "the gap, in eV": {"r²SCAN+rVV10": 0.07, "LDA": 0.07, "HSE06": 0.06, "dielectric-dependent hybrid": 0.13, "methods_agree_on_the_sign": "yes"}}, "r²SCAN+rVV10_structure": {"cell_A": [[4.59, 4.59, 5.915], [4.59, 4.59, -5.915], [-4.604, 4.604, -5.915]], "fractional_positions": {"Ti": "0.1212 0.3788 0.9913; 0.0005 0.9995 0.0000; 0.3841 0.1159 0.0164; 0.1266 0.8690 0.5000; 0.9976 0.5024 0.5000; 0.3793 0.6338 0.5000; 0.6310 0.3734 0.5000; 0.8662 0.1207 0.5000; 0.2504 0.7496 0.0000; 0.6299 0.8701 0.0087; 0.5005 0.4995 0.0000; 0.8677 0.6323 0.9836; 0.7504 0.2496 0.0000; 0.7455 0.7545 0.5000", "W": "0.2526 0.2474 0.5000", "Mg": "0.5005 0.9995 0.5000", "O": "0.0996 0.1007 0.5000; 0.2239 0.2761 0.6935; 0.4642 0.0358 0.7004; 0.0304 0.4696 0.3065; 0.0981 0.5982 0.9990; 0.2638 0.2362 0.2996; 0.1536 0.1515 0.0028; 0.3485 0.3464 0.0028; 0.5991 0.0972 0.0010; 0.0276 0.9734 0.8045; 0.2766 0.7225 0.8042; 0.1514 0.6506 0.5000; 0.3428 0.8449 0.5000; 0.5266 0.4724 0.8045; 0.2221 0.7769 0.1955; 0.3993 0.4004 0.5000; 0.5974 0.5976 0.5000; 0.7775 0.2234 0.8042; 0.4733 0.5276 0.1958; 0.6551 0.1572 0.5000; 0.8494 0.3486 0.5000; 0.7231 0.2779 0.1955; 0.9724 0.0267 0.1958; 0.7318 0.7682 0.7000; 0.9740 0.5260 0.6949; 0.5318 0.9682 0.3000; 0.4028 0.9009 0.0010; 0.7791 0.7209 0.3051; 0.6509 0.6542 0.9972; 0.8458 0.8491 0.9972; 0.9018 0.4019 0.9990; 0.9024 0.9026 0.5000"}}, "notes_on_the_results": {"doubts": ["In PBEsol a vibration that carries a dipole is so soft that the static permittivity along c (the most polarisable axis in PBEsol) is uncertain by more than 20%.", "The functionals differ more than twofold on the static permittivity along c (the most polarisable axis in PBEsol).", "The functionals differ more than twofold on the polarisation of its ions' shifts, so their static permittivities are for different states.", "In PBEsol a field of 1 MV/cm seems to switch the cell to another polarisation or form, which may even lie slightly lower, so the permittivity between the fields includes that jump, and may not be reversible.", "In r²SCAN+rVV10 and PBEsol the cell is polar, so its permittivity may be a frozen ferroelectric's, and far from that at room temperature."]}, "run_times": ["a search with the learned potential PET-MAD, 3 runs (48 atoms): 188 to 302 s each on 16 vCPUs (AMD EPYC).", "a search with the learned potential PET-MAD, 3 runs (48 atoms): 217 to 428 s each on 32 vCPUs (AMD EPYC, Intel Xeon).", "PBEsol relaxation in VASP, 15 runs (48 atoms): 95 to 1,290 s each on 32 vCPUs (AMD EPYC, Intel Xeon).", "PBEsol forces on displaced atoms in VASP, 12 runs (48 atoms): 940 to 2,483 s each on 32 vCPUs (AMD EPYC, Intel Xeon).", "r²SCAN+rVV10 relaxation in VASP, 4 runs (48 atoms): 450 to 1,659 s each on 32 vCPUs (AMD EPYC, Intel Xeon).", "PBEsol permittivity and Born charges by perturbation theory in VASP, 3 runs (48 atoms): 2,180 to 3,604 s each on 32 vCPUs (AMD EPYC, Intel Xeon).", "r²SCAN+rVV10 forces on displaced atoms in VASP, 9 runs (48 atoms): 884 to 1,711 s each on 32 vCPUs (AMD EPYC, Intel Xeon).", "r²SCAN+rVV10 relaxation under constant forces in VASP, 4 runs (48 atoms): 1,166 to 2,963 s each on 32 vCPUs (AMD EPYC, Intel Xeon).", "r²SCAN+rVV10 levels on a fine mesh in VASP (48 atoms): 1,114 s on 32 vCPUs (AMD EPYC).", "PBEsol relaxation under constant forces in VASP, 3 runs (48 atoms): 463 to 1,262 s each on 32 vCPUs (AMD EPYC, Intel Xeon).", "PBEsol levels on a fine mesh in VASP, 4 runs (48 atoms): 528 to 1,079 s each on 32 vCPUs (AMD EPYC, Intel Xeon).", "LDA relaxation in VASP, 3 runs (48 atoms): 114 to 729 s each on 32 vCPUs (AMD EPYC, Intel Xeon).", "LDA forces on displaced atoms in VASP, 6 runs (48 atoms): 381 to 1,528 s each on 32 vCPUs (AMD EPYC, Intel Xeon).", "LDA permittivity and Born charges by perturbation theory in VASP (48 atoms): 3,239 s on 32 vCPUs (AMD EPYC).", "LDA relaxation under constant forces in VASP, 2 runs (48 atoms): 847 to 1,123 s each on 32 vCPUs (AMD EPYC).", "LDA levels on a fine mesh in VASP (48 atoms): 791 s on 32 vCPUs (AMD EPYC).", "HSE06 single point in VASP, 3 runs (48 atoms): 1,994 to 3,453 s each on 32 vCPUs (AMD EPYC, Intel Xeon).", "dielectric-dependent hybrid single point in VASP (48 atoms): 1,482 s on 32 vCPUs (Intel Xeon)."]}